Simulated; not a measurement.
{"formula": "MgGa2SnN4", "space_group": "I-42m", "property": "effective masses", "method": {"name": "r²SCAN without spin–orbit coupling or phonons, as the bare bands' conductivity masses, averaged over each edge's carriers at 300 K", "program": "The DFT code and BoltzTraP2 26.3.1", "known_error": "In our tests against HSE06 with spin–orbit coupling, r²SCAN's mean masses were 8% off for the electrons of 12 semiconductors and 13% off for the holes of nine, which were mostly too light."}, "notes": ["A carrier's mass is the harmonic mean over directions.", "The distance to the next band is the least at one k-point, among the states within 0.1 eV of the edge.", "The remaining notes are on the crystal's structure and ground state.", "The gap in r²SCAN is typically 20 to 30% too narrow, by our tests."], "structure": {"cell": {"a": 4.643, "c": 9.332}, "sites": [["Mg", "2a", 0, 0, 0], ["Ga", "4d", 0, 0.5, 0.25], ["Sn", "2b", 0, 0, 0.5], ["N", "8i", 0.2499, 0.2499, 0.1336]], "relaxed_in": "r²SCAN", "starting_structure": "a calculated one from the Alexandria database"}, "values": {"electron_mass_mₑ": 0.17, "electron_masses_by_direction_mₑ": {"in the ab plane": 0.17, "along c": 0.17}, "electron_density_of_states_mass_mₑ": 0.16, "effective_density_of_conduction_states_at_300_K_per_cm3": 1.7e+18, "conduction_bottom_at": "Γ", "distance_to_the_next_conduction_band_eV": 1.92, "hole_mass_mₑ": 1.2, "hole_masses_by_direction_mₑ": {"in the ab plane": 1.1, "along c": 1.2}, "hole_density_of_states_mass_mₑ": 2.9, "effective_density_of_valence_states_at_300_K_per_cm3": 1.2e+20, "valence_top_at": "Γ", "distance_to_the_next_valence_band_eV": 0.0}, "ground_state": {"method": "r²SCAN", "program": "dft", "energy_above_hull_meV_per_atom": 44, "magnetic_order": "none"}, "notes_on_the_results": {"notes": ["Two bands meet at the valence top."]}, "run_times": {"this_property": ["r²SCAN single point with band energies, 4 runs (8 atoms, 5×5×5 k-mesh): from 10 s (bands at 66 k-points) to 27 s (bands at 256 k-points) on 4 vCPUs, summing to 78 s.", "r²SCAN single point with band energies, 2 runs (8 atoms, 5×5×5 k-mesh, bands at 320 k-points): 14 to 21 s each on 16 vCPUs.", "BoltzTraP2, band interpolation and Boltzmann transport (8 atoms, 4 bands, 643 irreducible k-points): 29 s on 4 vCPUs (Intel Xeon).", "Together these used 16 vCPU-minutes."]}}